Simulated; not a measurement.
{"series": "Core levels of the products of the adsorption of fluorinating gases on bare Cu₂O(111)", "what_changes": "the gas", "about": "These values are gathered from the members' own records, and the series may have further members that aren't given here. A pair of members is compared in the methods that have both. The methods disagree on it if two put it in opposite orders, each by more than any stated margin, and it's otherwise too close to tell if one is within that margin. Signs are counted likewise. A percentage is null where the mean size is within the margin. Agreement between methods doesn't show that they're right.", "quantities": [{"quantity": "F 1s binding energy from the clean face's vacuum level, in eV", "methods_and_checks": ["Plane-wave PAW DFT in VASP 6.6.1, as the difference of total energies with and without a core hole, corrected on a surface for the hole's periodic images. Each functional takes the same structure, which r²SCAN+rVV10 in our DFT code relaxed, mostly from a learned potential's proposal. Each element's binding energies are tied to one measured line, so the functionals' agreement on their size shows little, and it's their changes between members that test them. The runs have a frozen core, and on our test molecules r²SCAN's 2p shifts of Al, Si, P and S were on average 6 to 7% larger than all-electron PySCF's, by up to 0.6 eV, and some metals' were off by as large a share or more. A small shift whose initial- and final-state parts nearly cancel can be off by a larger one. A member with unlike atoms of an element gives the sort that its note names. Unless the quantity names an element, that atom can be of another element from one member to the next, as the one that binds comes first. Outside metals each face has its own zero, its vacuum level, so a change of binding energy between faces includes that of their potentials, and spectra wouldn't show it as it stands. Members can differ in their site and coverage, and their own records have the known errors."], "members": [{"member": "HF", "note": "1s of F, bonded to Cu of the surface; its own record has a doubt; its sort is unchecked against measurements", "r²SCAN": 688.0, "HSE06": 687.84, "PBEsol": 688.13}, {"member": "NF3", "note": "1s of F, bonded to 2 Cu of the surface; its own record has a doubt; its sort is unchecked against measurements. Its energy was slow to settle, probably as electrons drifted into a level that the hole pulls down, so every functional's value may include some or all of that transfer.", "r²SCAN": 687.63, "HSE06": 687.68}], "agreement": {"margin": 0.1, "all methods": {"on_each_member's_sign": {"agree": 2, "disagree": 0}, "on_each_pair's_order": {"agree": 1, "disagree": 0}}, "HSE06 against r²SCAN": {"on_each_member's_sign": {"agree": 2, "disagree": 0}, "on_each_pair's_order": {"agree": 1, "disagree": 0}, "mean_difference": -0.055, "mean_absolute_difference_as_percent_of_the_mean_size": 0.0, "mean_absolute_difference_in_changes_between_members_as_percent_of_their_mean_size": 56.8}}}, {"quantity": "shift of the named atom's line from the free molecule's, in eV", "methods_and_checks": ["Plane-wave PAW DFT in VASP 6.6.1, as the difference of total energies with and without a core hole, corrected on a surface for the hole's periodic images. Each functional takes the same structure, which r²SCAN+rVV10 in our DFT code relaxed, mostly from a learned potential's proposal. Each element's binding energies are tied to one measured line, so the functionals' agreement on their size shows little, and it's their changes between members that test them. The runs have a frozen core, and on our test molecules r²SCAN's 2p shifts of Al, Si, P and S were on average 6 to 7% larger than all-electron PySCF's, by up to 0.6 eV, and some metals' were off by as large a share or more. A small shift whose initial- and final-state parts nearly cancel can be off by a larger one. A member with unlike atoms of an element gives the sort that its note names. Unless the quantity names an element, that atom can be of another element from one member to the next, as the one that binds comes first. Outside metals each face has its own zero, its vacuum level, so a change of binding energy between faces includes that of their potentials, and spectra wouldn't show it as it stands. Members can differ in their site and coverage, and their own records have the known errors."], "members": [{"member": "HF", "note": "1s of F, bonded to Cu of the surface; counted from free HF's F bonded to H; its own record has a doubt; its sort is unchecked against measurements", "r²SCAN": -6.31, "HSE06": -6.47, "PBEsol": -6.18}, {"member": "NF3", "note": "1s of F, bonded to 2 Cu of the surface; counted from free NF3's F bonded to N; its own record has a doubt; its sort is unchecked against measurements. Its energy was slow to settle, probably as electrons drifted into a level that the hole pulls down, so every functional's value may include some or all of that transfer.", "r²SCAN": -7.17, "HSE06": -7.17}], "agreement": {"margin": 0.1, "all methods": {"on_each_member's_sign": {"agree": 2, "disagree": 0}, "on_each_pair's_order": {"agree": 1, "disagree": 0}}, "HSE06 against r²SCAN": {"on_each_member's_sign": {"agree": 2, "disagree": 0}, "on_each_pair's_order": {"agree": 1, "disagree": 0}, "mean_difference": -0.08, "mean_absolute_difference_as_percent_of_the_mean_size": 1.2, "mean_absolute_difference_in_changes_between_members_as_percent_of_their_mean_size": 18.6}}}, {"quantity": "shift from the substrate's own line, of a surface atom that the species has changed, in eV", "methods_and_checks": ["Plane-wave PAW DFT in VASP 6.6.1, as the difference of total energies with and without a core hole, corrected on a surface for the hole's periodic images. Each functional takes the same structure, which r²SCAN+rVV10 in our DFT code relaxed, mostly from a learned potential's proposal. Each element's binding energies are tied to one measured line, so the functionals' agreement on their size shows little, and it's their changes between members that test them. The runs have a frozen core, and on our test molecules r²SCAN's 2p shifts of Al, Si, P and S were on average 6 to 7% larger than all-electron PySCF's, by up to 0.6 eV, and some metals' were off by as large a share or more. A small shift whose initial- and final-state parts nearly cancel can be off by a larger one. A member with unlike atoms of an element gives the sort that its note names. Unless the quantity names an element, that atom can be of another element from one member to the next, as the one that binds comes first. Outside metals each face has its own zero, its vacuum level, so a change of binding energy between faces includes that of their potentials, and spectra wouldn't show it as it stands. Members can differ in their site and coverage, and their own records have the known errors."], "members": [{"member": "HF", "note": "2p3/2 of surface Cu bonded to O, and to F of the species; its own record has a doubt; its sort is unchecked against measurements", "r²SCAN": -0.04, "HSE06": -0.07, "PBEsol": -0.02}, {"member": "NF3", "note": "1s of surface O bonded to N of the species; its own record has a doubt; its sort is unchecked against measurements. Its energy was slow to settle, probably as electrons drifted into a level that the hole pulls down, so every functional's value may include some or all of that transfer.", "r²SCAN": 4.11, "HSE06": 5.24}], "agreement": {"margin": 0.1, "all methods": {"on_each_member's_sign": {"agree": 1, "disagree": 0, "too_close_to_tell": 1}, "on_each_pair's_order": {"agree": 1, "disagree": 0}}, "HSE06 against r²SCAN": {"on_each_member's_sign": {"agree": 1, "disagree": 0, "too_close_to_tell": 1}, "on_each_pair's_order": {"agree": 1, "disagree": 0}, "mean_difference": 0.55, "mean_absolute_difference_as_percent_of_the_mean_size": 28.0, "mean_absolute_difference_in_changes_between_members_as_percent_of_their_mean_size": 28.0}}}]}